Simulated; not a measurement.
{"formula": "Ba3SeS2", "space_group": "P-3m1", "property": "band gap under pressure", "method": {"name": "r²SCAN+rVV10, from cells of slightly less and more volume with the shape and atoms relaxed, at 0 K", "program": "dft", "known_error": "In our tests of r²SCAN on nine mostly stiff crystals without moments, the gap's dE/d ln V was on average 1.0 eV from the measured one and its dE/dP 7 meV per GPa, though a soft crystal's error per GPa can be many times that."}, "notes": ["The remaining notes are on the crystal's structure and ground state.", "The gap in r²SCAN+rVV10 is typically 20 to 30% too narrow, by our tests."], "structure": {"cell": {"a": 4.569, "c": 11.198}, "sites": [["Ba", "1a", 0, 0, 0], ["Ba", "2d", "1/3", "2/3", 0.3261], ["Se", "1b", 0, 0, 0.5], ["S", "2d", "1/3", "2/3", 0.8369]], "relaxed_in": "r²SCAN+rVV10", "starting_structure": "a calculated one from the Open Quantum Materials Database"}, "values": {"gap_slope_with_pressure_meV_per_GPa": -35.0, "gap_slope_with_log_volume_eV": 1.56, "least_direct_gap_slope_with_log_volume_eV": 2.06, "hydrostatic_bulk_modulus_GPa": 44.5}, "ground_state": {"method": "r²SCAN+rVV10", "program": "dft", "energy_above_hull_meV_per_atom": 4, "band_gap_eV": 2.37, "magnetic_order": "none"}, "notes_on_the_results": {"notes": ["With 2% less and more volume (steps of 0.02 in ln V), and the shape and atoms relaxed, the pressure changes by +0.93 and −0.85 GPa, which is a bulk modulus of 44.5 GPa. Each 1% of volume changes a by 0.34% and c by 0.33%.", "The r²SCAN+rVV10 gap changes by −33 meV when squeezed and by +30 meV when stretched, so dE/d ln V is 1.56 eV and dE/dP is −35.0 meV per GPa.", "The least direct gap changes by −43 meV when squeezed and by +39 meV when stretched, so its dE/d ln V is 2.06 eV and its dE/dP is −46.4 meV per GPa."]}, "run_times": {"this_property": ["r²SCAN+rVV10 relaxation in a fixed cell, 5 runs (6 atoms, 243 k-points): from 6 s (1 step) to 10 s (3 steps) on 16 vCPUs (AMD EPYC), summing to 37 s.", "r²SCAN+rVV10 single point with band energies, 3 runs (6 atoms, 50 k-points, bands at 34 k-points): 11 to 12 s each on 4 vCPUs (AMD EPYC), summing to 35 s.", "Together these used 12 vCPU-minutes."]}}